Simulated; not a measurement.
{"formula": "ZnCr(BO3)2", "space_group": "R-3", "property": "relaxed structure and formation energy", "method": {"name": "r²SCAN+U (U = 1 eV on Cr)", "program": "dft", "known_error": "On oxides and halides with a U in our tests, it missed measured formation enthalpies by 0.03 eV per atom and volumes by 1% on average. Its competing phases and elements may have used any of our builds. Put on one zero, their energies agreed within 0.13 meV per atom in nine of ten, but about one magnetic run in fifty ended in another state."}, "notes": ["A learned potential took the relaxation's first steps, and DFT finished it. No distortion of lower symmetry was looked for, except any that an order of spins or orbitals brings, so the crystal may be unstable against one.", "The hull is built from a list of measured and predicted phases of these elements, in the same method. Most of those were relaxed by a learned potential and then loosely by DFT, which in a few left the potential's cell as it was.", "The energies of the metals with a U, and of O₂, F₂ and Cl₂, each have a shift that is fitted to measured formation enthalpies.", "The formation energy is relative to hcp Zn, Cr's fitted energy, α-rhombohedral B and O₂'s fitted energy.", "Our list of phases has no other structure of this formula, so none was compared.", "r²SCAN+U can choose the wrong magnetic order, or give one to a crystal that really has none."], "caution": "Some of these results are doubtful; see the notes after them.", "structure": {"cell": {"a": 4.609, "c": 14.351}, "sites": [["Zn", "3a", 0, 0, 0], ["Cr", "3b", 0, 0, 0.5], ["B", "6c", 0, 0, 0.2445], ["O", "18f", 0.0199, 0.3081, 0.2452]], "relaxed_in": "r²SCAN+U (U = 1 eV on Cr)", "before_relaxation": {"source": "a calculated one from the Open Quantum Materials Database", "space_group": "R-3", "cell": {"a": 4.624, "c": 14.394}, "sites": [["Zn", "3a", 0, 0, 0], ["Cr", "3b", 0, 0, 0.5], ["B", "6c", 0, 0, 0.2445], ["O", "18f", 0.0186, 0.3074, 0.2454]]}}, "values": {"formation_energy_eV_per_atom": -2.259, "energy_above_hull_meV_per_atom": 71, "band_gap_eV": 0.2, "gap_is_direct": false, "least_direct_gap_eV": 0.68, "density_g_per_cm3": 4.43, "volume_Å3_per_atom": 8.8, "magnetic_order": "ferromagnetic", "kind_of_order_is_decided_in_this_method": true, "net_moment_μB_per_formula_unit": 2.0, "dimensions_of_bonding": 3, "is_polar": false, "nearest_neighbours_Å": {"B–O": 1.38, "Cr–O": 1.92, "Zn–O": 2.11}, "neighbours": {"Zn": "6 O at 2.11 Å [ZnO₆ octahedron]", "Cr": "6 O at 1.92 Å [CrO₆ octahedron]", "B": "3 O at 1.38 Å", "O": "1 B at 1.38 Å, 1 Cr at 1.92 Å and 1 Zn at 2.11 Å"}, "shortest_distances_of_other_pairs_Å": {"Zn–Cr": 3.58}, "lowest_mixture_of_other_formulas": [{"formula": "Zn4B6O13", "space_group": "I-43m", "share_of_atoms": 0.46, "formation_energy_eV_per_atom": -2.392, "structure_is_from": "the Materials Project"}, {"formula": "CrO2", "space_group": "P4_2/mnm", "share_of_atoms": 0.3, "formation_energy_eV_per_atom": -2.077, "structure_is_from": "the Materials Project"}, {"formula": "ZnB4O7", "space_group": "Pbca", "share_of_atoms": 0.24, "formation_energy_eV_per_atom": -2.529, "structure_is_from": "the Materials Project"}], "energy_above_that_mixture_meV_per_atom": 71}, "notes_on_the_results": {"notes": ["Through its 6 O, Zn shares corners with 6 Cr and 6 B. Through its 6 O, Cr shares corners with 6 Zn and 6 B. Through its 3 O, B shares corners with 3 Zn and 3 Cr.", "Occupations of the d shells' natural orbitals, out of 1 for each spin, with U = 1 eV on Cr: Cr, majority 0.98 × 2, 0.40, 0.38 × 2 and minority 0.31 × 2, 0.17, 0.11 × 2.", "The electrons with a U may settle in several states, and this is the lowest that a search found in this cell.", "The band gap is indirect, from a point near k = (0.28, 0.35, 0) to Γ. Both edges of the gap belong to the majority spin. The least direct gap within one spin lies at a point near k = (0.17, 0.13, 0.28). Here k is in the reciprocal axes of the conventional cell.", "In our tests on oxides of tetravalent or pentavalent Cr, so narrow a gap in r²SCAN with a U was typically a quarter of HSE06's. So it may be several times too narrow, though the only one that we could set against measurement was too wide."]}, "run_times": {"relaxation_and_ground_state": ["The learned potential PET-OMat, first guess at the structure, which DFT may not use (10 atoms): 12 s on 4 vCPUs (AMD EPYC).", "r²SCAN+U single point, 18 runs: from 6 s (10 atoms, 4×4×4 k-mesh, spin-polarised, light settings) to 38 s (10 atoms, 100 k-points, spin-polarised) on 4 vCPUs, summing to 3.8 min.", "r²SCAN+U single point, 9 runs (spin-polarised): from 9 s (40 atoms, 64 k-points, light settings) to 22 s (40 atoms, 128 k-points) on 16 vCPUs (AMD EPYC), summing to 1.9 min.", "r²SCAN+U search for the lowest filling of the orbitals, 2 runs (10 atoms, 25 k-points, spin-polarised, light settings): 5 to 17 s each on 4 vCPUs (AMD EPYC).", "r²SCAN+U relaxation (10 atoms, 200 k-points, spin-polarised, 6 steps): 9 s on 16 vCPUs (AMD EPYC).", "r²SCAN+U single point with band energies, 3 runs (10 atoms, 8×8×8 k-mesh, spin-polarised): from 7 s (bands at 15 k-points) to 11 s (bands at 267 k-points) on 16 vCPUs (AMD EPYC), summing to 26 s.", "Together these used 57 vCPU-minutes."]}}